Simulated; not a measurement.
{"formula": "VWMo", "space_group": "I4mm", "property": "electron–phonon coupling and superconductivity", "method": {"name": "Harmonic phonons and their coupling to the electrons by linear response in r²SCAN, without spin–orbit coupling, and then the isotropic Eliashberg equations, with an assumed μ* of 0.13, the conventional value (arXiv:cond-mat/9604124), which we take at the phonons' root mean square energy", "program": "dft", "known_error": "In our tests on 39 superconductors it gave 0.3 to 5.5 times the measured transition temperature, and typically 1.3 times, on 20 its λ was typically 1.5 times the value inferred from experiment, and a few metals that hardly superconduct, or don't, got transitions of up to 12 K."}, "notes": ["The mesh of phonons stands for a supercell 12 Å wide. The electrons' smearing of 0.4 eV, with which the phonons were calculated, can hide a weak charge-density wave. For the sums over the Fermi surface, the phonons and their coupling were interpolated onto a much denser mesh.", "Spin–orbit coupling is left out, which may matter with W.", "A transition temperature of zero means that none was found down to 0.1 K."], "structure": {"cell": {"a": 3.098, "c": 9.276}, "sites": [["V", "2a", 0, 0, 0], ["W", "2a", 0, 0, 0.3335], ["Mo", "2a", 0, 0, 0.6639]], "relaxed_in": "r²SCAN", "starting_structure": "a calculated one from the Open Quantum Materials Database"}, "values": {"electron_phonon_coupling_lambda": 0.18, "lambda_by_the_element_that_moves": {"V": 0.06, "W": 0.06, "Mo": 0.06}, "three_lowest_branches_share_of_lambda_percent": 37, "most_strongly_coupled_share_of_the_zone_that_gives_half_of_lambda_percent": 40, "superconducting_temperature_K": 0.0, "superconducting_temperature_at_other_mu_star_K": {"0.10": 0, "0.16": 0}, "superconducting_temperature_anisotropic_K": 0.0, "sommerfeld_coefficient_with_phonon_enhancement_mJ_per_K2_per_mol_of_formula_units": 3.2, "states_of_both_spins_at_fermi_level_per_eV_per_atom": 0.38, "plasma_energy_eV": 6.9, "root_mean_square_fermi_speed_1e6_m_per_s": 0.84, "coupling_weighted_logarithmic_mean_phonon_energy_meV": 23, "coupling_weighted_root_mean_square_phonon_energy_meV": 26, "lambda_times_mean_square_phonon_energy_meV2": 130, "phonon_energy_below_which_half_of_lambda_lies_meV": 26, "highest_phonon_energy_meV": 39}, "ground_state": {"method": "r²SCAN", "program": "dft", "energy_above_hull_meV_per_atom": 0, "magnetic_order": "none"}, "notes_on_the_results": {"notes": ["With an eighth of the points on the mesh for the Fermi surface, λ comes out within 1%. The full mesh's density of states is within 3% of the converged one. The phonons' own mesh wasn't refined. At q = (0.5, 0, 0.5) in the reciprocal axes of the cell that is given, where a distortion would double the primitive cell, the phonons are merely interpolated, so an instability there could be missed."]}, "run_times": {"this_property": ["r²SCAN single point (3 atoms, 243 k-points): 5 s on 4 vCPUs (Intel Xeon).", "r²SCAN relaxation (3 atoms, 800 k-points, 6 steps): 18 s on 4 vCPUs (Intel Xeon).", "r²SCAN relaxation (3 atoms, 4,500 k-points, 6 steps): 14 s on 16 vCPUs (Intel Xeon).", "r²SCAN DFPT electron–phonon coupling with its ground state, Boltzmann resistivity and Eliashberg equations (3 atoms, 864 k-points, 32-point q-mesh, 16,384-point fine k- and q-mesh): 38 min on 16 vCPUs (Intel Xeon).", "Together these used 10 vCPU-hours."]}}